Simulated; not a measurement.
{"formula": "Rb3Dy2HoS6", "space_group": "C2/m", "property": "effective masses", "method": {"name": "r²SCAN+rVV10 without spin–orbit coupling or phonons, as the bare bands' conductivity masses, averaged over each edge's carriers at 300 K", "program": "Our DFT code and BoltzTraP2 26.3.1", "known_error": "We have no test with 4f electrons in the core, and in our tests against HSE06 with spin–orbit coupling, r²SCAN's mean masses were 8% off for the electrons of 12 semiconductors and 13% off for the holes of nine, which were mostly too light."}, "notes": ["A carrier's mass is the harmonic mean over directions.", "The distance to the next band is the least at one k-point, among the states within 0.1 eV of the edge.", "Real 4f levels, which are left out, can lie within the gap, and then take the place of a band edge.", "Spin–orbit coupling splits a degenerate valence top, and can make the holes' density-of-states mass lighter.", "Coordinates of k are in the reciprocal axes of the conventional cell.", "The remaining notes are on the crystal's structure and ground state.", "Dy and Ho are calculated as trivalent, with their 4f electrons held in the core, so those moments and levels are left out. Their PAW files are pslibrary's, regenerated with an added f projector that was set by agreement with VASP.", "The gap in r²SCAN+rVV10 is usually too narrow, but the 4f levels that are left out, above all Pr's and Tb's, can really lie inside a wide gap, and make the real one narrower still."], "structure": {"cell": {"a": 6.979, "b": 12.087, "c": 7.956, "beta": 107.01}, "sites": [["Rb", "2a", 0, 0, 0], ["Rb", "4g", 0, 0.3331, 0], ["Dy", "4h", 0, 0.1666, 0.5], ["Ho", "2d", 0, 0.5, 0.5], ["S", "4i", 0.2324, 0, 0.6935], ["S", "8j", 0.2306, 0.3339, 0.6934]], "relaxed_in": "r²SCAN+rVV10", "starting_structure": "a calculated one from the Alexandria database"}, "values": {"electron_mass_mₑ": 0.53, "electron_masses_by_direction_mₑ": {"along a": 0.48, "along b": 0.48, "normal to the ab plane": 0.66}, "electron_density_of_states_mass_mₑ": 1.3, "effective_density_of_conduction_states_at_300_K_per_cm3": 3.8e+19, "conduction_bottom_at": "zone-boundary point k = (0, 1, 0)", "distance_to_the_next_conduction_band_eV": 0.5, "hole_mass_mₑ": 0.9, "hole_masses_by_direction_mₑ": {"along b": 0.64, "along a": 0.64, "normal to the ab plane": 4.5}, "hole_density_of_states_mass_mₑ": 1.7, "effective_density_of_valence_states_at_300_K_per_cm3": 5.8e+19, "valence_top_at": "Γ", "distance_to_the_next_valence_band_eV": 0.0}, "ground_state": {"method": "r²SCAN+rVV10", "program": "our DFT code", "energy_above_hull_meV_per_atom": 0, "magnetic_order_without_4f_moments": "none"}, "notes_on_the_results": {"notes": ["Two bands meet at the valence top, to within 5 meV."]}, "run_times": {"this_property": ["Our DFT code, r²SCAN+rVV10 single point with band energies, 6 runs (12 atoms, 30 k-points): from 6 s (bands at 55 k-points) to 50 s (bands at 320 k-points) on 16 vCPUs (Intel Xeon), summing to 2.4 min.", "BoltzTraP2, band interpolation and Boltzmann transport (12 atoms, 6 bands, 666 irreducible k-points): 39 s on 4 vCPUs (AMD EPYC).", "Together these used 41 vCPU-minutes."]}}